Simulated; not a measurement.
{"material": "amorphous SiO₂/largely crystalline HfO₂ with an oxide layer of 50% Rb and 50% Sr, at 10.9×10¹⁴ cations/cm²", "family": "thinner and thicker dipole layers between amorphous silica and largely crystalline hafnia", "design": {"dopant": "Rb", "codopant": "Sr", "share": 50, "cations": 12}, "added_cations_1e14_per_cm2": {"Rb": 5.44, "Sr": 5.44}, "method": "Learned potentials made this structure. NEP89 quenched the two films, and PET-MAD relaxed them, and then, with every mass set to 25 u, melted the middle of the stack at 5000 K, held it at 3200 K for 4.5 ps, cooled it to 1400 K in 9 ps and then to 100 K, and relaxed it. r²SCAN at 500 eV (PAW, Γ point, dipole correction) then relaxed it for up to 12 steps, towards 0.12 eV/Å. Atoms tagged 0 stayed where the potentials put them, and those tagged 2 moved as one body. The undoped stacks' and crystalline oxides' values were calculated beforehand in the DFT code, with the same PAW files. A threshold shift is the vacuum step of a blank, which is the same stack with a layer of HfO₂, less this stack's. The blank's layer has as many cations as this one. What HSE06 adds to the blank is taken from a blank with eight. No cell was tested for whether bonds still join the silica to the hafnia.", "check_against_measurements": "At this dose the method failed its check. With La, Al and Y, mean shifts from the blank were 0.37 V off, where predicting no shift gives 0.29, though the three came out in the measured order. From the stack with no layer, which wasn't the check's zero, they were 0.20 V off. The measured values were interpolated or scaled from other doses, and the other elements and quantities are unchecked at this one. No measured shift was compared for Rb. Measured with Sr alone, in other stacks: the most negative of five caps of unknown dose (Kirsch et al., Applied Physics Letters, 2008), whose shifts were 0.25 to 0.6 V in size (Sivasubramani et al., VLSI Symposium 2007).", "limits": "There is no silicon channel, gate metal or fixed charge, and the layer was put at the interface by hand. The potentials have no explicit long-range electrostatics. PET-MAD's energies favour large dipoles more than r²SCAN's do, so it probably exaggerates differences between layers. The slab's free faces can set its gap. The melt's height is fixed by an assumed volume for each oxide, which the added thickness mostly repeats.", "note": "This is one small glass. Its step scatters from glass to glass by 0.6 to 1.2 V, depending on the layer, so only the mean of many is a prediction. A state's shares are as the DFT code divides it among the atoms, and another division would give other shares.", "zero_of_the_shifts": "The blank only adds HfO₂ to HfO₂, which should shift nothing, yet its vacuum step lies 0.41 ± 0.05 V from that of the stack with no layer, for an unknown cause. So the zero of these shifts is unsure by about that much, and those from the blank were mostly more negative than the measured ones.", "threshold_shift_of_all_cells_V": {"mean": -2.36, "standard_error": 0.113, "cells": 120, "mean_from_the_stack_with_no_layer": -1.944}, "r2SCAN": {"vacuum_step_hafnia_less_silica_eV": 0.545, "slab_gap_eV": 2.341, "highest_filled_state_shares": {"O": 0.92, "Si": 0.0, "Hf": 0.0, "Rb": 0.03, "Sr": 0.04}, "lowest_empty_state_shares": {"O": 0.52, "Si": 0.09, "Hf": 0.01, "Rb": 0.25, "Sr": 0.13}, "threshold_shift_V": -2.468, "largest_force_left_eV_per_angstrom": 0.092, "dopants": {"Rb": {"effective_coordination_number": 4.46, "oxygen_bond_angstrom": 2.841, "share_of_its_oxygens_on_Si": 0.59, "share_of_its_oxygens_on_Hf": 0.32}, "Sr": {"effective_coordination_number": 4.27, "oxygen_bond_angstrom": 2.43, "share_of_its_oxygens_on_Si": 0.29, "share_of_its_oxygens_on_Hf": 0.59}}, "Si_O_Si_bridges": 45, "oxygens_on_one_Si": 6, "O_O_bonds": 0}, "structure_from_the_learned_potentials": {"cell_angstrom": [10.5, 10.5, 31.0], "elements": "O O O O O O Si O Si Si Si O O O O O Si Si Si O O O O O O Si Si Si O O O Si O O O O Si O O O O Si O O O O Si Si O O Si Si O O Si O O O O O Si Si Si Si O O O Si O O O Si O O Hf O O Hf Hf Hf O O O Hf O O O O Hf O O O Hf O O Hf O O O O Hf O Hf O O Hf O O O O O O Hf Hf Hf O Hf Hf O O O Hf Hf O Hf O O O Hf O Hf O O O O O O O O Hf Hf O O Hf O O Rb Rb Rb Sr Rb Sr Rb O O O Sr O O Sr Sr Rb O O Sr", "tags": "010001100100101110101101100111011110100001101111011100001100000110101010222211121121122122122121222111221222211122111111122211121211212121222211111111111111111111111", "positions_angstrom": [[2.609, 7.785, 8.409], [7.471, 5.088, 11.452], [5.663, 5.964, 8.626], [4.306, 8.141, 6.46], [8.296, 1.01, 6.297], [7.434, 7.854, 12.151], [8.635, 1.361, 11.987], [8.242, 5.737, 7.62], [5.286, 4.387, 8.559], [0.432, 5.949, 11.164], [10.488, 8.053, 6.574], [6.395, 3.799, 7.55], [3.386, 3.765, 12.766], [2.153, 3.563, 5.84], [5.626, 3.72, 10.026], [1.155, 9.789, 9.689], [2.967, 4.847, 11.581], [8.825, 5.439, 6.134], [1.268, 8.214, 9.217], [3.838, 4.085, 7.897], [4.761, 0.723, 10.627], [4.034, 5.935, 11.344], [0.274, 1.742, 6.13], [7.601, 2.331, 11.124], [5.534, 9.565, 12.48], [6.728, 1.001, 6.627], [0.624, 3.317, 6.374], [4.421, 0.225, 12.181], [7.922, 7.024, 9.793], [9.71, 0.6, 10.977], [6.477, 1.127, 8.255], [5.765, 0.18, 9.418], [1.468, 5.328, 12.235], [6.926, 9.846, 10.246], [5.997, 3.6, 12.75], [6.797, 8.0, 7.644], [1.031, 3.632, 9.494], [1.538, 8.068, 6.056], [9.853, 0.628, 8.325], [2.889, 5.972, 6.385], [6.051, 10.086, 6.203], [2.517, 9.406, 14.12], [0.956, 2.034, 9.852], [4.785, 4.361, 5.48], [4.531, 1.484, 13.205], [2.434, 4.044, 10.21], [4.672, 3.1, 13.528], [0.181, 0.609, 9.686], [9.567, 6.902, 5.836], [10.48, 4.709, 10.19], [6.986, 9.407, 11.805], [8.056, 6.573, 11.311], [9.976, 4.324, 5.805], [4.895, 9.647, 8.525], [7.15, 6.618, 8.438], [6.222, 2.207, 5.643], [3.026, 10.018, 12.562], [1.082, 7.261, 10.5], [7.487, 4.775, 5.371], [0.604, 3.731, 7.929], [3.409, 4.463, 6.363], [5.507, 8.925, 7.206], [6.265, 3.812, 5.929], [6.66, 3.67, 11.282], [3.682, 9.416, 15.219], [0.049, 7.833, 8.226], [9.286, 2.116, 13.187], [2.859, 7.511, 6.825], [9.578, 6.5, 11.929], [9.984, 9.557, 6.225], [7.96, 10.439, 12.591], [9.77, 0.587, 6.718], [8.883, 3.565, 23.615], [1.89, 8.816, 23.622], [7.134, 10.23, 24.1], [3.634, 1.17, 25.629], [0.135, 4.704, 21.978], [3.631, 0.723, 19.883], [1.907, 3.224, 21.504], [5.385, 2.317, 25.203], [3.764, 5.599, 18.016], [8.739, 2.003, 19.837], [3.639, 8.861, 25.58], [0.044, 0.75, 20.035], [0.094, 7.485, 21.718], [1.887, 6.094, 23.812], [7.136, 6.42, 25.624], [8.896, 7.215, 19.933], [7.135, 4.98, 24.099], [1.886, 3.566, 23.617], [5.459, 4.581, 19.962], [5.389, 3.563, 23.616], [3.635, 10.229, 24.103], [0.282, 6.009, 18.242], [8.885, 8.814, 23.618], [7.145, 5.973, 20.216], [0.137, 6.42, 25.626], [5.384, 0.842, 23.814], [7.136, 1.171, 25.625], [3.682, 2.102, 21.629], [0.173, 5.995, 20.245], [7.132, 4.713, 21.955], [8.885, 2.317, 25.2], [3.637, 3.612, 25.574], [7.152, 7.491, 21.668], [1.888, 7.565, 25.204], [1.886, 0.844, 23.814], [0.135, 1.172, 25.627], [3.638, 6.418, 25.625], [3.651, 4.689, 21.914], [6.939, 6.068, 18.206], [8.906, 4.717, 20.014], [0.136, 10.231, 24.102], [3.636, 4.98, 24.098], [8.887, 8.594, 21.466], [0.106, 10.005, 21.93], [5.36, 3.276, 21.492], [3.598, 5.72, 19.949], [3.616, 9.671, 21.814], [8.797, 9.954, 19.952], [7.109, 2.174, 21.807], [5.386, 7.566, 25.2], [1.886, 2.317, 25.202], [0.135, 8.862, 25.578], [5.49, 8.694, 21.484], [5.027, 7.146, 20.333], [0.144, 0.892, 18.076], [8.886, 0.841, 23.812], [1.731, 8.716, 21.488], [5.384, 8.814, 23.615], [7.145, 0.802, 20.348], [3.475, 0.518, 17.968], [5.386, 6.092, 23.81], [0.097, 2.201, 21.575], [7.133, 8.863, 25.575], [2.167, 7.113, 20.354], [7.136, 3.614, 25.576], [5.545, 9.919, 19.907], [0.133, 3.613, 25.573], [0.136, 4.981, 24.099], [8.886, 7.566, 25.203], [8.887, 6.093, 23.812], [1.912, 1.914, 19.872], [8.884, 3.356, 21.482], [5.466, 1.93, 19.762], [4.693, 3.352, 15.096], [4.767, 7.094, 13.545], [4.978, 8.396, 17.619], [1.405, 1.923, 12.69], [2.999, 1.581, 15.854], [9.924, 4.429, 14.235], [1.343, 9.533, 17.286], [2.224, 5.771, 15.802], [7.14, 10.011, 21.979], [1.808, 4.544, 19.985], [1.217, 3.171, 15.888], [0.638, 3.411, 18.094], [1.701, 9.836, 19.833], [9.8, 8.718, 15.982], [5.574, 4.207, 17.602], [8.918, 7.271, 17.574], [9.258, 1.071, 15.818], [1.37, 10.478, 14.603], [1.848, 7.975, 13.845], [10.124, 8.813, 13.762]]}, "structure_after_r2SCAN": {"cell_angstrom": [10.5, 10.5, 31.0], "elements": "O O O O O O Si O Si Si Si O O O O O Si Si Si O O O O O O Si Si Si O O O Si O O O O Si O O O O Si O O O O Si Si O O Si Si O O Si O O O O O Si Si Si Si O O O Si O O O Si O O Hf O O Hf Hf Hf O O O Hf O O O O Hf O O O Hf O O Hf O O O O Hf O Hf O O Hf O O O O O O Hf Hf Hf O Hf Hf O O O Hf Hf O Hf O O O Hf O Hf O O O O O O O O Hf Hf O O Hf O O Rb Rb Rb Sr Rb Sr Rb O O O Sr O O Sr Sr Rb O O Sr", "tags": "010001100100101110101101100111011110100001101111011100001100000110101010222211121121122122122121222111221222211122111111122211121211212121222211111111111111111111111", "positions_angstrom": [[2.609, 7.785, 8.409], [7.538, 4.989, 11.356], [5.663, 5.964, 8.626], [4.306, 8.141, 6.46], [8.296, 1.01, 6.297], [7.327, 7.741, 12.094], [8.445, 1.236, 11.961], [8.242, 5.737, 7.62], [5.286, 4.387, 8.559], [0.45, 5.91, 11.201], [10.488, 8.053, 6.574], [6.395, 3.799, 7.55], [3.43, 3.538, 12.558], [2.153, 3.563, 5.84], [5.6, 3.691, 9.998], [1.104, 9.761, 9.709], [2.999, 4.749, 11.518], [8.825, 5.439, 6.134], [1.262, 8.194, 9.234], [3.838, 4.085, 7.897], [4.78, 0.781, 10.546], [4.089, 5.827, 11.331], [0.274, 1.742, 6.13], [7.529, 2.24, 11.018], [5.289, 9.383, 12.249], [6.728, 1.001, 6.627], [0.624, 3.317, 6.374], [4.342, 0.223, 12.053], [7.957, 6.998, 9.775], [9.618, 0.524, 11.007], [6.477, 1.127, 8.255], [5.769, 0.177, 9.396], [1.533, 5.275, 12.213], [6.885, 9.746, 10.168], [6.046, 3.596, 12.72], [6.797, 8.0, 7.644], [0.99, 3.601, 9.506], [1.538, 8.068, 6.056], [9.853, 0.628, 8.325], [2.889, 5.972, 6.385], [6.051, 10.086, 6.203], [2.331, 9.553, 13.807], [0.868, 2.019, 9.9], [4.785, 4.361, 5.48], [4.767, 1.367, 13.116], [2.42, 4.028, 10.127], [4.708, 2.98, 13.405], [0.126, 0.58, 9.73], [9.567, 6.902, 5.836], [10.459, 4.672, 10.232], [6.799, 9.257, 11.711], [8.057, 6.501, 11.284], [9.976, 4.324, 5.805], [4.895, 9.647, 8.525], [7.15, 6.618, 8.438], [6.222, 2.207, 5.643], [2.813, 10.307, 12.296], [1.076, 7.204, 10.483], [7.487, 4.775, 5.371], [0.604, 3.731, 7.929], [3.409, 4.463, 6.363], [5.507, 8.925, 7.206], [6.265, 3.812, 5.929], [6.653, 3.616, 11.228], [3.611, 9.619, 14.759], [0.049, 7.833, 8.226], [8.931, 1.942, 13.261], [2.859, 7.511, 6.825], [9.568, 6.464, 11.934], [9.984, 9.557, 6.225], [7.72, 10.325, 12.509], [9.77, 0.587, 6.718], [7.645, 3.715, 23.139], [0.652, 8.966, 23.146], [5.895, 10.38, 23.624], [2.395, 1.32, 25.153], [-1.096, 4.855, 21.48], [2.492, 0.879, 19.553], [0.681, 3.356, 21.063], [4.147, 2.467, 24.727], [2.557, 5.682, 17.604], [7.456, 2.198, 19.396], [2.401, 9.011, 25.104], [-1.225, 0.969, 19.535], [-1.139, 7.615, 21.233], [0.648, 6.244, 23.336], [5.898, 6.57, 25.148], [7.764, 7.413, 19.369], [5.897, 5.13, 23.623], [0.648, 3.716, 23.142], [4.282, 4.813, 19.536], [4.15, 3.713, 23.14], [2.396, 10.379, 23.628], [-0.959, 5.875, 17.699], [7.647, 8.964, 23.142], [5.988, 6.145, 19.723], [-1.102, 6.57, 25.15], [4.146, 0.992, 23.338], [5.897, 1.321, 25.149], [2.493, 2.272, 21.204], [-1.034, 6.094, 19.738], [5.904, 4.886, 21.492], [7.646, 2.467, 24.724], [2.398, 3.762, 25.098], [5.953, 7.665, 21.107], [0.649, 7.715, 24.728], [0.648, 0.994, 23.338], [-1.104, 1.322, 25.151], [2.399, 6.568, 25.149], [2.43, 4.857, 21.446], [5.764, 6.293, 17.705], [7.639, 4.907, 19.572], [-1.103, 10.381, 23.627], [2.398, 5.13, 23.622], [7.693, 8.768, 20.959], [-1.151, 10.16, 21.451], [4.158, 3.482, 21.048], [2.372, 5.889, 19.529], [2.36, 9.868, 21.266], [7.552, 10.152, 19.442], [5.865, 2.338, 21.384], [4.148, 7.716, 24.724], [0.647, 2.467, 24.726], [-1.104, 9.012, 25.102], [4.275, 8.859, 21.034], [3.703, 7.37, 19.904], [-1.142, 1.268, 17.565], [7.647, 0.991, 23.336], [0.454, 8.868, 20.973], [4.146, 8.964, 23.139], [5.918, 0.982, 19.924], [2.346, 0.597, 17.619], [4.148, 6.242, 23.334], [-1.143, 2.361, 21.088], [5.895, 9.013, 25.099], [0.887, 7.259, 19.814], [5.897, 3.764, 25.1], [4.35, 10.101, 19.469], [-1.106, 3.763, 25.097], [-1.103, 5.131, 23.624], [7.648, 7.716, 24.727], [7.648, 6.243, 23.336], [0.734, 2.008, 19.464], [7.639, 3.526, 21.025], [4.237, 2.134, 19.302], [4.659, 3.231, 14.968], [4.402, 7.06, 13.639], [3.829, 8.458, 17.311], [1.022, 2.288, 12.864], [2.724, 1.595, 15.572], [8.972, 4.233, 14.436], [0.242, 10.004, 16.852], [1.117, 6.131, 15.478], [5.936, 10.162, 21.513], [0.62, 4.672, 19.553], [1.079, 3.288, 15.435], [0.066, 3.47, 17.518], [0.297, 9.95, 19.308], [9.043, 8.787, 15.514], [4.455, 4.358, 17.241], [7.864, 7.34, 17.029], [7.448, 0.721, 15.631], [1.132, 10.512, 14.381], [1.689, 8.119, 13.491], [9.892, 8.993, 13.436]]}, "run_times": ["melt and quench of 2 cells with the learned potential PET-MAD, 64 runs (165 atoms): 2,137 to 5,387 s each on 4 vCPUs (AMD EPYC, Intel Xeon).", "r²SCAN relaxation, 121 runs (165 atoms): 129 to 1,321 s each on 16 vCPUs (AMD EPYC, Intel Xeon).", "HSE06 single point, 4 runs (165 atoms): 450 to 978 s each on 16 vCPUs (AMD EPYC, Intel Xeon)."]}